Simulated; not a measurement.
{"material": "amorphous Al₅₃Ba₂₂Hf₁₃Sr₁₂ oxide", "family": "amorphous high-κ oxides", "design": {"base": "Al", "second": "Hf", "second_percent": 13, "third": "Ba", "third_percent": 22, "fourth": "Sr", "fourth_percent": 12, "nitrogen": 0}, "nominal_atomic_percent": {"Al": 22.13, "Ba": 9.19, "Hf": 5.43, "O": 58.25, "Sr": 5.01}, "method": "One cell of this glass, which learned potentials quenched from the melt and DFT then relaxed. One cell's values scatter about the glass's. Springs kept the hot anions from pairing. So fast a quench leaves more disorder than a real glass has, and the composition may really crystallise or unmix. VASP then calculated the cells in r²SCAN+rVV10 at one k-point, without spin. A cell counts as relaxed if no force is over 0.15 eV/Å. A learned potential proposes how the ions follow a strain or a field, and directions in which it slides are pinned. That can leave one cell's modulus a fifth too high. The moduli are Voigt's averages, an upper bound. Neighbours are counted within 1.32 times the cation's usual distance to its three nearest anions, and their means are over the cations. The mean bond length averages each kind of bond's median. The formation energy is from the elements' crystals and molecules, whose runs had their own cutoff and k-meshes, with no correction. The electrons' responses are plain r²SCAN's. The spectrum is of independent electrons on a finer mesh, with the empty bands raised by HSE06's shift. Tauc's line is fitted where α is 30,000 to 200,000 per cm, and no gap is given where it ends well below the cells' lowest transitions. The index is at 633 nm, from ε∞ in a finite field, with that spectrum's dispersion.", "check_against_measurements": {"summary": "Against measurements on dense films and bulk glasses of oxides and oxynitrides, this method's mean error, and its root-mean-square error in a change, were: density 1% low and 5% (45 cases); Young's modulus 18% low and 21% (29 cases); index 1% high and 3% (34 cases); dielectric constant κ 3% low and 37% (76 cases); Tauc gap 13% low and 23% (31 cases, and 1 with no value). Over amorphous materials of all sorts, they were 1% high and 2% for 50 bond lengths, and 1% high and 13% for 53 coordination numbers. No formation energy or thermal conductivity was compared.", "properties": {"density": {"bar": "met", "least_change_taken_as_resolved": "12%"}, "Young's modulus": {"bar": "missed, with an error in a change of 21% (23% among films), against a bar of 11% and 64% for predicting no change", "least_change_taken_as_resolved": "26%"}, "refractive index": {"bar": "missed, with an error in a change of 4.1% among films, against a bar of 3.5% and 19% for predicting no change", "least_change_taken_as_resolved": "7%"}, "dielectric constant κ": {"bar": "missed, with an error in a change of 37% (45% among films), against a bar of 15% and 90% for predicting no change", "least_change_taken_as_resolved": "57%"}, "Tauc gap": {"bar": "missed, with an error in a change of 23%, against a bar of 9% and 39% for predicting no change", "least_change_taken_as_resolved": "26%"}, "mean bond length": {"bar": "missed, with an error in a change of 2.7% among films, against a bar of 2% and 22% for predicting no change", "least_change_taken_as_resolved": "4%"}, "mean coordination number": {"bar": "missed, with an error in a change of 13% (15% among films), against a bar of 10% and 69% for predicting no change", "least_change_taken_as_resolved": "17%"}}}, "atoms_in_the_cell": {"Al": 22, "Ba": 10, "Hf": 5, "O": 58, "Sr": 5}, "density_g_per_cm3": 4.806, "youngs_modulus_gpa": 77.468, "mean_coordination": 5.548, "mean_bond_length_angstrom": 2.298, "formation_energy_ev_per_atom": -3.3, "bulk_modulus_gpa": 73.971, "shear_modulus_gpa": 29.223, "failures": [], "structure_from_the_learned_potential": {"cubic_cell_side_angstrom": 11.351, "positions_angstrom": {"Al": [[3.584, 10.026, 7.633], [3.933, 4.502, 0.537], [3.962, 7.17, 7.836], [5.135, 8.645, 10.162], [3.982, 5.528, 3.616], [5.39, 10.819, 2.963], [9.499, 9.666, 8.901], [3.258, 4.611, 9.026], [8.002, 7.879, 7.063], [10.649, 5.412, 4.068], [0.248, 6.998, 5.779], [8.771, 2.972, 6.18], [8.53, 6.069, 5.4], [6.473, 10.368, 8.213], [7.156, 3.686, 0.078], [0.421, 10.339, 6.842], [2.824, 9.821, 10.708], [0.831, 4.171, 11.126], [2.666, 5.059, 6.394], [6.941, 1.541, 4.567], [5.747, 5.833, 10.01], [5.249, 2.223, 2.112]], "Ba": [[2.147, 9.062, 4.385], [5.681, 8.223, 4.972], [8.808, 6.888, 0.773], [0.7, 7.633, 9.055], [9.239, 10.118, 4.068], [1.14, 1.263, 9.256], [5.069, 1.464, 9.943], [2.076, 0.447, 1.946], [9.564, 5.05, 8.569], [1.66, 7.256, 1.429]], "Hf": [[10.971, 1.737, 4.739], [10.819, 10.004, 0.627], [7.284, 4.644, 3.197], [5.333, 7.597, 1.506], [1.905, 3.495, 3.146]], "O": [[10.496, 2.828, 6.445], [1.354, 6.126, 6.738], [9.82, 9.013, 10.496], [3.187, 4.906, 2.089], [11.203, 11.275, 5.517], [6.639, 2.618, 3.123], [1.213, 9.236, 10.973], [9.384, 8.133, 8.053], [7.669, 6.147, 7.02], [5.952, 9.258, 2.399], [8.649, 1.629, 5.041], [2.653, 4.033, 10.647], [11.062, 3.254, 10.126], [5.355, 7.263, 9.004], [6.697, 11.242, 4.045], [7.319, 5.152, 10.42], [5.547, 5.066, 4.166], [3.922, 7.235, 3.126], [2.123, 10.867, 7.125], [3.958, 8.785, 0.275], [3.658, 2.415, 2.794], [10.233, 5.861, 5.821], [0.709, 9.596, 2.235], [11.24, 3.832, 3.719], [10.91, 10.596, 8.339], [4.953, 11.146, 7.572], [3.459, 9.174, 9.183], [5.841, 10.229, 9.866], [0.46, 6.758, 3.995], [2.866, 6.306, 8.943], [8.272, 7.845, 5.28], [8.175, 4.115, 1.438], [10.718, 0.464, 11.259], [1.611, 1.912, 4.353], [1.047, 3.267, 1.313], [7.567, 2.096, 10.853], [8.134, 10.808, 8.713], [5.36, 3.394, 0.71], [0.273, 5.831, 11.171], [6.708, 8.999, 7.212], [0.348, 8.659, 6.293], [9.028, 5.833, 3.507], [5.849, 2.127, 5.76], [8.089, 3.172, 7.763], [5.394, 0.563, 1.552], [3.72, 8.548, 6.713], [8.03, 4.301, 5.165], [6.683, 6.36, 2.224], [10.531, 0.981, 2.982], [9.174, 9.523, 1.647], [2.805, 3.709, 7.573], [2.734, 4.721, 4.629], [2.91, 0.203, 10.749], [3.868, 10.771, 3.815], [4.99, 4.393, 9.259], [4.683, 6.018, 0.112], [6.492, 8.031, 11.245], [4.195, 5.956, 6.578]], "Sr": [[5.978, 4.276, 6.784], [9.183, 1.57, 9.174], [7.321, 10.442, 0.442], [3.708, 1.245, 5.57], [10.001, 2.412, 1.253]]}}, "structure_relaxed_by_dft": {"cubic_cell_side_angstrom": 11.344, "positions_angstrom": {"Al": [[3.585, 10.025, 7.633], [3.927, 4.497, 0.542], [3.961, 7.165, 7.827], [5.138, 8.636, 10.154], [3.98, 5.524, 3.62], [5.386, 10.816, 2.946], [9.488, 9.662, 8.889], [3.251, 4.603, 9.025], [7.993, 7.872, 7.063], [10.637, 5.41, 4.065], [0.241, 7.002, 5.772], [8.759, 2.965, 6.18], [8.519, 6.065, 5.396], [6.469, 10.372, 8.201], [7.153, 3.684, 0.08], [0.425, 10.338, 6.834], [2.821, 9.81, 10.711], [0.827, 4.163, 11.12], [2.652, 5.061, 6.391], [6.94, 1.534, 4.559], [5.74, 5.823, 10.0], [5.249, 2.224, 2.107]], "Ba": [[2.158, 9.052, 4.375], [5.692, 8.233, 4.951], [8.793, 6.881, 0.766], [0.703, 7.633, 9.048], [9.254, 10.109, 4.083], [1.15, 1.264, 9.24], [5.071, 1.447, 9.97], [2.04, 0.47, 1.945], [9.576, 5.037, 8.546], [1.66, 7.239, 1.426]], "Hf": [[10.96, 1.755, 4.737], [10.818, 9.993, 0.631], [7.282, 4.64, 3.194], [5.325, 7.587, 1.503], [1.904, 3.502, 3.152]], "O": [[10.485, 2.836, 6.455], [1.349, 6.139, 6.739], [9.8, 9.03, 10.492], [3.186, 4.904, 2.093], [11.2, 11.288, 5.522], [6.64, 2.611, 3.116], [1.208, 9.222, 10.972], [9.38, 8.12, 8.054], [7.661, 6.14, 7.016], [5.944, 9.254, 2.39], [8.648, 1.63, 5.029], [2.65, 4.027, 10.65], [11.057, 3.247, 10.11], [5.349, 7.254, 9.0], [6.696, 11.231, 4.031], [7.311, 5.146, 10.417], [5.545, 5.055, 4.17], [3.922, 7.227, 3.116], [2.122, 10.861, 7.124], [3.956, 8.768, 0.277], [3.655, 2.419, 2.775], [10.227, 5.857, 5.814], [0.718, 9.586, 2.238], [11.231, 3.829, 3.726], [10.906, 10.584, 8.335], [4.945, 11.154, 7.582], [3.459, 9.172, 9.183], [5.849, 10.218, 9.858], [0.462, 6.75, 3.989], [2.867, 6.301, 8.942], [8.267, 7.841, 5.278], [8.173, 4.116, 1.435], [10.735, 0.464, 11.257], [1.613, 1.91, 4.342], [1.036, 3.265, 1.314], [7.574, 2.086, 10.868], [8.134, 10.809, 8.686], [5.363, 3.4, 0.715], [0.266, 5.828, 11.151], [6.702, 8.998, 7.205], [0.339, 8.665, 6.273], [9.017, 5.832, 3.507], [5.844, 2.12, 5.747], [8.074, 3.159, 7.761], [5.399, 0.568, 1.538], [3.728, 8.548, 6.709], [8.03, 4.291, 5.161], [6.675, 6.353, 2.228], [10.524, 0.976, 2.981], [9.178, 9.508, 1.662], [2.775, 3.711, 7.572], [2.726, 4.724, 4.629], [2.902, 0.203, 10.751], [3.866, 10.774, 3.801], [4.982, 4.382, 9.251], [4.677, 6.011, 0.112], [6.491, 8.026, 11.238], [4.185, 5.945, 6.575]], "Sr": [[5.974, 4.264, 6.779], [9.175, 1.571, 9.165], [7.327, 10.428, 0.45], [3.701, 1.234, 5.56], [9.979, 2.395, 1.236]]}}, "run_times": ["melt and quench on the learned potential PET-MAD-S 1.6 (with VASP's single points, to correct its pressure), 6 runs (98 to 101 atoms): 5,209 to 8,674 s each on 4 vCPUs (AMD EPYC).", "r²SCAN+rVV10 relaxation in VASP, 6 runs (98 to 101 atoms): 376 to 1,388 s each on 16 vCPUs (AMD EPYC).", "r²SCAN response to a field in VASP, 4 runs (98 to 101 atoms): 1,447 to 1,989 s each on 16 vCPUs (AMD EPYC, Intel Xeon).", "r²SCAN+rVV10 force constants in VASP, 4 runs (98 to 101 atoms): 819 to 1,500 s each on 16 vCPUs (AMD EPYC, Intel Xeon).", "r²SCAN+rVV10 elastic constants in VASP, 6 runs (98 to 101 atoms): 766 to 2,584 s each on 16 vCPUs (AMD EPYC, Intel Xeon).", "HSE06 levels in VASP, 4 runs (98 to 101 atoms): 216 to 371 s each on 16 vCPUs (AMD EPYC).", "r²SCAN optical spectrum in VASP, 4 runs (98 to 101 atoms): 677 to 1,371 s each on 16 vCPUs (AMD EPYC)."]}